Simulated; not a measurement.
{"formula": "NaRa4Sb3O12", "space_group": "Im-3m", "property": "electric field gradients and quadrupole couplings", "method": {"name": "r²SCAN", "program": "dft", "known_error": "In our tests on 74 crystals, 83 quadrupole couplings of various elements lay typically 10% from the measured ones, and within 25% four times in five, though small ones can be far off."}, "notes": ["The gradients are for atoms at rest. Vzz is the tensor's principal value of largest size. A coupling is the size of eQVzz/h, for the isotope's tabulated quadrupole moment Q (Stone, IAEA, INDC(NDS)-0833, 2021). A site's number counts its element's sites in the structure's order.", "Spin–orbit coupling is left out, which can move the gradients at and beside Sb. In our tests it moved some heavy elements' by next to nothing, and Bi's in Bi₂Se₃ by over half.", "We haven't compared a gradient at Ra with measurement, so the known error doesn't cover it.", "The remaining notes are on the crystal's structure and ground state.", "Nearly all the compounds of Ra from which the hull is built are copies of like elements' compounds, so a missing competing phase is likelier than usual.", "The gap in r²SCAN is typically 20 to 30% too narrow, by our tests."], "structure": {"cell": {"a": 8.422}, "sites": [["Na", "2a", 0, 0, 0], ["Ra", "8c", 0.25, 0.25, 0.25], ["Sb", "6b", 0, 0.5, 0.5], ["O", "12d", 0.25, 0, 0.5], ["O", "12e", 0.2752, 0, 0]], "relaxed_in": "r²SCAN", "starting_structure": "a guess, made by putting other elements into another crystal's structure, with its cell estimated from like compounds, by learned potentials and a fit to DFT's volumes"}, "values": {"sites": {"Na": {"Vzz_1e21_V_per_m2": 0.0}, "Ra": {"Vzz_1e21_V_per_m2": 2.5, "asymmetry": 0.0}, "Sb": {"Vzz_1e21_V_per_m2": -33.3, "asymmetry": 0.0, "Vzz_axis": "along ⟨100⟩ (towards a neighbouring O)", "isotope": "121Sb", "quadrupole_coupling_size_MHz": 437, "highest_NQR_line_MHz": 131}, "O1": {"Vzz_1e21_V_per_m2": 12.6, "asymmetry": 0.0, "isotope": "17O", "quadrupole_coupling_size_MHz": 7.78, "highest_NQR_line_MHz": 2.33}, "O2": {"Vzz_1e21_V_per_m2": 12.0, "asymmetry": 0.0, "isotope": "17O", "quadrupole_coupling_size_MHz": 7.41, "highest_NQR_line_MHz": 2.22}}}, "ground_state": {"method": "r²SCAN", "program": "dft", "energy_above_hull_meV_per_atom": 0, "magnetic_order": "none"}, "notes_on_the_results": {"notes": ["Among the atoms of Sb, Vzz lies along 3 different directions.", "By Löwdin's projections, Sb's p orbital along the axis of Vzz holds 0.60 electrons, and the two across it 0.59 each on average. These counts move charge from anions to cations, so they compare only between sites with like neighbours, and to about 0.03 electron. In our tests an imbalance of under 0.2 electron followed the gradient poorly."]}, "run_times": {"this_property": ["r²SCAN single point with electric field gradients (20 atoms, 5×5×5 k-mesh): 15 s on 4 vCPUs (Intel Xeon).", "r²SCAN single point (20 atoms, 5×5×5 k-mesh): 23 s on 4 vCPUs (Intel Xeon).", "Together these used 2.5 vCPU-minutes."]}}